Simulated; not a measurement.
{"formula": "BiCuSe2", "space_group": "Pnma", "property": "dielectric response", "method": {"name": "r²SCAN perturbation theory for the field, and r²SCAN+rVV10 finite displacements for the vibrations, at 0 K", "program": "dft", "known_error": "In our tests of r²SCAN on salts of Pb or Bi, without spin–orbit coupling, the static permittivity was typically 17% from the measured one and up to 68% (12 crystals), and the electronic permittivity was typically 26% too low where it was over 10 (6 crystals)."}, "notes": ["Our six compounds of Cu had electronic permittivities 15 to 38% too high.", "The indices and the reflectance, at normal incidence, hold well below the gap and above the vibrations, and the polarisability is by Clausius and Mossotti's relation. A single permittivity is a mean over directions, and the single index and the reflectance follow from the mean electronic permittivity. The principal indices are listed lowest first, and the birefringence is their spread.", "Tensors have x along a and y in the plane of a and b, and a Born tensor is that of the atom at its site's listed position, with a row for each direction of the field. An element's sites are numbered in the structure's order.", "The listed frequencies are harmonic, at Γ and transverse, with each degenerate set given once. Stability away from Γ wasn't calculated.", "The remaining notes are on the crystal's structure and ground state.", "The ground state's band edges weren't searched for again with spin–orbit coupling, so its gap with that may be too wide. The ground state's two gaps alone don't show whether spin–orbit coupling has inverted the bands.", "r²SCAN+rVV10 puts Cu's and Ag's filled d levels too high, so such a compound's gap is typically 0.6 to 1.1 eV too narrow, and can close.", "With spin–orbit coupling a gap in r²SCAN+rVV10 is usually too narrow, unless the bands are inverted, so it needn't be nearer the real one than the gap without."], "caution": "Some of these results are doubtful; see the notes after them.", "values": {"static_permittivity": 29.3, "electronic_permittivity": 15.8, "ionic_permittivity": 13.5, "refractive_index": 3.97, "principal_refractive_indices": [3.866, 3.909, 4.143], "birefringence": 0.277, "reflectance_below_the_gap": 0.358, "electronic_polarisability_Å3_per_formula_unit": 19.5, "static_permittivity_tensor": [[18.0, 0, 0], [0, 49.4, 0], [0, 0, 20.5]], "electronic_permittivity_tensor": [[14.9, 0, 0], [0, 17.2, 0], [0, 0, 15.3]], "born_charges_e": [{"site": "Bi", "mean": 3.76, "tensor": [[2.88, 0, -1.16], [0, 5.58, 0], [-1.42, 0, 2.81]]}, {"site": "Cu", "mean": 0.95, "tensor": [[0.83, 0, -0.23], [0, 1.12, 0], [0.26, 0, 0.89]]}, {"site": "Se1", "mean": -2.46, "tensor": [[-2.25, 0, -0.3], [0, -2.88, 0], [-0.62, 0, -2.24]]}, {"site": "Se2", "mean": -2.24, "tensor": [[-1.45, 0, -0.47], [0, -3.82, 0], [-0.39, 0, -1.46]]}], "infrared_active_frequencies_cm-1": [29, 44, 60, 72, 103, 105, 109, 130, 132, 134, 177, 179, 182, 192, 193, 196, 210], "permittivity_that_each_adds": [0.02, 7.42, 0.09, 0.01, 0.16, 0.01, 1.14, 0.21, 0.26, 3.2, 0.63, 0.14, 0.04, 0.01, 0.16, 0.01, 0.0], "other_optical_frequencies_cm-1": [20, 29, 30, 32, 45, 47, 50, 51, 56, 56, 72, 99, 104, 111, 131, 131, 134, 138, 146, 177, 180, 183, 184, 187, 191, 192, 198, 207], "highest_polar_longitudinal_frequency_cm-1": 210}, "structure": {"cell": {"a": 6.484, "b": 4.082, "c": 14.851}, "sites": [["Bi", "4c", 0.2299, 0.25, 0.0572], ["Cu", "4c", 0.2485, 0.25, 0.8289], ["Se", "4c", 0.1347, 0.25, 0.4002], ["Se", "4c", 0.3812, 0.25, 0.6774]], "relaxed_in": "r²SCAN+rVV10", "starting_structure": "a calculated one from the Open Quantum Materials Database"}, "ground_state": {"method": "r²SCAN+rVV10", "program": "dft", "energy_above_hull_meV_per_atom": 26, "magnetic_order": "none"}, "notes_on_the_results": {"notes": ["The least direct gap is only 0.72 eV in r²SCAN+rVV10, whose gaps are usually too narrow, and spin–orbit coupling is left out, so the electronic permittivity and the figures that follow from it may be far off.", "Of the 13.5 that the ions add to the mean permittivity, 7.42 comes from the vibration at 44 cm⁻¹ (kinetic energy 37% Bi, 35% Cu and 28% Se), 3.20 from that at 134 cm⁻¹ (73% Se, 14% Bi and 13% Cu) and 1.14 from that at 109 cm⁻¹ (78% Se and 14% Cu). The polar vibrations' mean frequency, weighted by what each adds and taken over inverse squares, is 57 cm⁻¹.", "The lowest optical vibration's kinetic energy is 76% Bi and 21% Se, and the highest one's 73% Se and 18% Cu.", "Spin–orbit coupling may invert the bands, and these values, which leave it out, could then be far off.", "The structure's symmetry forbids piezoelectricity.", "The remaining notes are on the crystal's structure and ground state.", "Learned potentials relaxed some other structures of this formula and put them higher, and DFT didn't calculate them, so one may still be lower."]}, "run_times": {"this_property": ["r²SCAN+rVV10 finite-difference Γ-point phonons with their ground state (16 atoms, 100 k-points): 6.5 min on 16 vCPUs (Intel Xeon).", "r²SCAN DFPT permittivity and Born charges with their ground state (16 atoms, 100 k-points, 504-point k-mesh for the density and further k-points of its own for the field's response): 7.6 min on 16 vCPUs (AMD EPYC).", "Together these used 3.8 vCPU-hours."]}}